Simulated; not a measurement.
{"formula": "RaSn2Cl6", "space_group": "C2/m", "property": "spin–orbit splittings at the band edges", "method": {"name": "r²SCAN with spin–orbit coupling", "program": "dft", "known_error": "In our tests on 11 semiconductors with no atom heavier than tellurium, r²SCAN's split-off energies were typically 5% under the measured ones (in Carrier and Wei, arXiv:cond-mat/0403409), while its gaps are usually too narrow, and its spin splittings have had only one test against measurement (Sakano et al., arXiv:1205.3005)."}, "notes": ["The bands, and so the gap, were made self-consistent with spin–orbit coupling, with no atom moved.", "The crystal has an inversion, which with time reversal keeps every level twofold, so no band's spins are split.", "Coordinates of k are in the reciprocal axes of the conventional cell.", "The remaining notes are on the crystal's structure and ground state.", "Nearly all the compounds of Ra from which the hull is built are copies of like elements' compounds, so a missing competing phase is likelier than usual.", "The gap of a halide in r²SCAN+rVV10 is typically 25 to 35% too narrow, by our tests."], "values": {"r²SCAN_gap_without_the_coupling_eV": 3.49, "r²SCAN_gap_with_the_coupling_eV": 3.44, "valence_top_at": "near k = (0.01, 0.42, −0.5)", "conduction_bottom_at": "near k = (0.01, 0.4, −0.5)", "valence_spin_splitting_meV": 0, "valence_spin_splitting_coefficient_α_eV_Å": 0, "conduction_spin_splitting_meV": 0, "conduction_spin_splitting_coefficient_α_eV_Å": 0}, "structure": {"cell": {"a": 10.871, "b": 5.471, "c": 9.932, "beta": 113.02}, "sites": [["Ra", "2a", 0, 0, 0], ["Sn", "4i", 0.2185, 0, 0.6513], ["Cl", "4i", -0.0058, 0, 0.6717], ["Cl", "4i", 0.298, 0, 0.2981], ["Cl", "4i", 0.3237, 0, 0.939]], "relaxed_in": "r²SCAN+rVV10", "starting_structure": "a guess, made by putting other elements into another crystal's structure, with its cell estimated from like compounds, by learned potentials and a fit to DFT's volumes"}, "ground_state": {"method": "r²SCAN+rVV10", "program": "dft", "energy_above_hull_meV_per_atom": 40, "magnetic_order": "none"}, "notes_on_the_results": {"notes": ["Without the coupling, neither edge is a threefold level that lies clear of the other bands, so no split-off energy is given."]}, "run_times": {"this_property": ["r²SCAN single point, 2 runs (9 atoms): 12 s (50 k-points) and 46 s (192 k-points) on 4 vCPUs (Intel Xeon).", "r²SCAN single point with band energies, 3 runs (9 atoms, 50 k-points): from 16 s (bands at 60 k-points) to 35 s (bands at 78 k-points) on 4 vCPUs (Intel Xeon), summing to 85 s.", "r²SCAN+SOC single point with band energies (9 atoms, 50 k-points, with a search for the band edges over many further k-points): 3.1 min on 16 vCPUs (Intel Xeon).", "Together these used 59 vCPU-minutes."]}}